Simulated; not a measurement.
{"formula": "HfTi2Se", "space_group": "Cmcm", "property": "relaxed structure and formation energy", "method": {"name": "r²SCAN", "program": "dft", "known_error": "On compounds other than oxides and halides in our tests, it missed measured formation enthalpies by 0.06 eV per atom and volumes by 1.6% on average. Its competing phases and elements may have used any of our builds. Put on one zero, their energies agreed within 0.13 meV per atom in nine of ten, but about one magnetic run in fifty ended in another state."}, "notes": ["A learned potential took the relaxation's first steps, and DFT finished it. No distortion of lower symmetry was looked for, except any that an order of spins or orbitals brings, so the crystal may be unstable against one.", "The values with spin–orbit coupling rest on a further run, with no atom moved. All the others leave it out.", "The hull is built from a list of measured and predicted phases of these elements, in the same method. Most of those were relaxed by a learned potential and then loosely by DFT, which in a few left the potential's cell as it was.", "In our tests the cohesive energies of 22 transition metals missed by 0.4 eV per atom on average, and a compound carries its elements' errors in proportion.", "The states at the Fermi level are averaged over about 0.1 eV.", "The formation energy is relative to hcp Hf, ω-Ti (lower in r²SCAN than its usual form) and trigonal Se.", "Our list of phases has no other structure of this formula, so none was compared."], "structure": {"cell": {"a": 3.528, "b": 9.822, "c": 8.025}, "sites": [["Hf", "4c", 0, 0.051, 0.25], ["Ti", "8f", 0, 0.3607, 0.0423], ["Se", "4c", 0, 0.7677, 0.25]], "relaxed_in": "r²SCAN", "before_relaxation": {"source": "a guess, made by putting other elements into another crystal's structure, and relaxing or resizing it with learned potentials", "space_group": "Cmcm", "cell": {"a": 3.516, "b": 9.873, "c": 8.011}, "sites": [["Hf", "4c", 0, 0.053, 0.25], ["Ti", "8f", 0, 0.3588, 0.0439], ["Se", "4c", 0, 0.7714, 0.25]]}}, "values": {"formation_energy_eV_per_atom": -0.729, "energy_above_hull_meV_per_atom": 0, "cohesive_energy_eV_per_atom": 5.29, "band_gap_eV": 0.0, "states_at_fermi_level_per_eV_per_atom": 0.57, "unenhanced_sommerfeld_coefficient_mJ_per_K2_per_mol_of_atoms": 1.35, "density_g_per_cm3": 8.44, "volume_Å3_per_atom": 17.38, "magnetic_order": "none", "formation_energy_with_spin_orbit_eV_per_atom": -0.728, "band_gap_with_spin_orbit_eV": 0.0, "states_at_fermi_level_with_spin_orbit_per_eV_per_atom": 0.57, "dimensions_of_bonding": 3, "is_polar": false, "nearest_neighbours_Å": {"Ti–Se": 2.59, "Hf–Se": 2.76}, "neighbours": {"Hf": "3 Se (2 at 2.76 and 1 at 2.78 Å), 10 Ti (8 at 3.06 and 2 at 3.47 Å) and 2 Hf at 3.53 Å", "Ti": "3 Se (2 at 2.59 and 1 at 2.66 Å), 4 Ti (1 at 2.82, 2 at 2.88 and 1 at 3.33 Å) and 5 Hf (4 at 3.06 and 1 at 3.47 Å)", "Se": "6 Ti (4 at 2.59 and 2 at 2.66 Å) and 3 Hf (2 at 2.76 and 1 at 2.78 Å)"}, "lowest_mixture_of_other_formulas": [{"formula": "Ti45Se16", "space_group": "C2/m", "share_of_atoms": 0.56, "formation_energy_eV_per_atom": -0.739, "structure_is_from": "the Materials Project"}, {"formula": "Hf2Se", "space_group": "P6_3/mmc", "share_of_atoms": 0.31, "formation_energy_eV_per_atom": -0.932, "structure_is_from": "the Materials Project"}, {"formula": "HfTi2", "space_group": "P6/mmm", "share_of_atoms": 0.131, "formation_energy_eV_per_atom": -0.017, "structure_is_from": "OQMD"}], "energy_above_that_mixture_meV_per_atom": -25}, "notes_on_the_results": {"notes": ["Through its 3 Se, Hf shares edges with 2 Ti, and corners with 6 Hf (Hf–Se–Hf 79 to 140°) and 14 Ti. Through its 3 Se, Ti shares edges with 1 Hf and 3 Ti, and corners with 7 Hf and 9 Ti (Ti–Se–Ti 86 to 139°).", "The relaxed crystal is itself among the listed phases, one built by analogy with a form of HfTi₂As.", "No lower state came from starting with parallel or opposed spins. The first, coarse run had moments, which died in the relaxation."]}, "run_times": {"relaxation_and_ground_state": ["The learned potential PET-MAD, first guess at the structure, which DFT may not use (8 atoms): 15 s on 4 vCPUs (AMD EPYC).", "r²SCAN single point, 10 runs (8 atoms): from 11 s (240 k-points, light settings) to 32 s (240 k-points, spin-polarised, light settings) on 4 vCPUs (AMD EPYC), summing to 3.5 min.", "r²SCAN single point, 2 runs (16 atoms, spin-polarised, light settings): 17 s (120 k-points) and 20 s (150 k-points) on 16 vCPUs (AMD EPYC).", "r²SCAN relaxation, 2 runs (8 atoms, 288 k-points, spin-polarised, 7 steps): 17 to 22 s each on 16 vCPUs (AMD EPYC).", "r²SCAN single point with band energies (8 atoms, 324 k-points, bands at 286 k-points): 14 s on 16 vCPUs (AMD EPYC).", "r²SCAN single point with density of states (8 atoms, 144 k-points, 1,152-point k-mesh for the density of states): 27 s on 4 vCPUs (AMD EPYC).", "r²SCAN+SOC single point with density of states (8 atoms, 144 k-points, 1,152-point k-mesh for the density of states): 25 s on 16 vCPUs (AMD EPYC).", "Together these used 47 vCPU-minutes."]}}